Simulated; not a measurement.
{"formula": "Tl2CrSnBr6", "space_group": "P-1", "property": "band gap", "method": {"name": "HSE06, without phonons or spin–orbit coupling, but for the values that name the coupling", "program": "dft", "known_error": "In our tests on 44 magnetic insulators of 3d metals, HSE06 missed the measured gap, mostly an edge of absorption, by 0.7 eV on average, and was usually too wide."}, "notes": ["Those differ slightly, which adds to the error of any difference between the runs, and can by itself fail a check.", "Whether the gap is direct is judged in the zone of the magnetic cell, which is twice as large as the crystal's primitive cell and folds its bands.", "That is with the moments along c, and is only an estimate, since a magnet's band edges may be other states in the two methods.", "The remaining notes are on the crystal's structure and ground state.", "r²SCAN+U+rVV10 can choose the wrong magnetic order, or give one to a crystal that really has none.", "With a U, an order of the d orbitals can distort a crystal far more than it really does."], "values": {"band_gap_eV": 2.03, "gap_type": "indirect, but nearly direct", "least_direct_gap_eV": 2.06, "band_gap_with_spin_orbit_eV": 2.02, "sizes_of_the_largest_moments_within_atomic_spheres_μB": {"Cr": 3.56}}, "structure": {"cell": {"a": 7.4, "b": 7.468, "c": 7.741, "alpha": 61.23, "beta": 62.04, "gamma": 89.49}, "sites": [["Tl", "2i", 0.232, 0.7298, 0.5023], ["Cr", "1a", 0, 0, 0], ["Sn", "1e", 0.5, 0.5, 0], ["Br", "2i", 0.1557, 0.2962, 0.0107], ["Br", "2i", 0.2184, 0.2833, 0.5036], ["Br", "2i", 0.3261, 0.8628, 0.9533]], "relaxed_in": "r²SCAN+U+rVV10 (U = 1 eV on Cr)", "starting_structure": "a calculated one from the Alexandria database"}, "ground_state": {"method": "r²SCAN+U+rVV10", "program": "dft", "energy_above_hull_meV_per_atom": 49, "band_gap_eV": 0.86, "band_gap_with_spin_orbit_eV": 0.85, "magnetic_order": "antiferromagnetic"}, "notes_on_the_results": {"notes": ["The gap with spin–orbit coupling is HSE06's, less the 0.01 eV that the coupling takes from the gap in r²SCAN+U+rVV10 on this structure.", "The remaining notes are on the crystal's structure and ground state.", "The crystal's relaxation began in space group R-3 with 10 atoms in the primitive cell, and didn't keep that symmetry."]}, "run_times": {"this_property": ["HSE06 single point with band energies (20 atoms, 12 k-points, bands at 7 k-points, spin-polarised): 56 s on 32 vCPUs (Intel Xeon).", "PBEsol+U single point (20 atoms, 4 k-points, spin-polarised): 14 s on 4 vCPUs (Intel Xeon).", "PBEsol+U single point (20 atoms, 4 k-points, spin-polarised): 16 s on 16 vCPUs (Intel Xeon).", "PBEsol+U search for the lowest filling of the orbitals (20 atoms, 4 k-points, spin-polarised, light settings): 51 s on 4 vCPUs (Intel Xeon).", "HSE06 single point with band energies (20 atoms, 12 k-points, bands at 7 k-points, spin-polarised): 6.8 min on 32 vCPUs (Intel Xeon).", "Together these used 4.3 vCPU-hours."]}}